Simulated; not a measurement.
{"formula": "YTa2Ru3", "space_group": "P4/mmm", "property": "plasma frequency and Fermi velocity", "method": {"name": "r²SCAN", "program": "The DFT code and BoltzTraP2 26.3.1", "known_error": "In our tests on 28 metals, its plasma frequencies missed the measured ones by 13% in the median and were mostly too high, most of all in the magnets Fe and FeSn, at 1.7 and 2.6 times the measured."}, "notes": ["BoltzTraP2 interpolated the bands from 1705 irreducible k-points. The sums over the Fermi surface are at 300 K, without spin–orbit coupling. The plasma frequency is Drude's, unscreened. All electrons are taken to have one mean free path λ, which isn't calculated. Correlations that make electrons heavier are left out.", "These are the figures of the magnetic order that is given, and can change much with that order.", "The remaining notes are on the crystal's structure and ground state.", "r²SCAN can give a metal moments that are too large, or that the real one lacks, and can choose the wrong order."], "structure": {"cell": {"a": 3.16, "c": 10.363}, "sites": [["Y", "1a", 0, 0, 0], ["Ta", "2g", 0, 0, 0.3407], ["Ru", "1d", 0.5, 0.5, 0.5], ["Ru", "2h", 0.5, 0.5, 0.2063]], "relaxed_in": "r²SCAN", "starting_structure": "a calculated one from the Open Quantum Materials Database"}, "values": {"plasma_frequency_eV": 2.64, "rms_fermi_velocity_1e5_m_per_s": 3.96, "resistivity_times_mean_free_path_1e-16_ohm_m2": 33.7, "lowest_plasma_frequency_eV": 1.46, "highest_plasma_frequency_eV": 3.06, "resistivity_times_mean_free_path_along_best_axis_1e-16_ohm_m2": 24.9, "resistivity_times_mean_free_path_along_worst_axis_1e-16_ohm_m2": 114}, "ground_state": {"method": "r²SCAN", "program": "dft", "energy_above_hull_meV_per_atom": 0, "magnetic_order": "antiferromagnetic"}, "notes_on_the_results": {"notes": ["The plasma frequency is 3.06 eV in the ab plane and 1.46 along c, with a root mean square of 2.64. On their own k-mesh, these sums have 0.29 states per eV and atom at the Fermi level.", "The resistivity times λ is 24.9 × 10⁻¹⁶ Ω m² in the ab plane and 114 along c, with a harmonic mean of 33.7."]}, "run_times": {"this_property": ["r²SCAN single point with band energies, 13 runs (12 atoms, 484 k-points, spin-polarised): from 20 s (bands at 63 k-points) to 43 s (bands at 320 k-points) on 16 vCPUs (AMD EPYC), summing to 7.5 min.", "BoltzTraP2, band interpolation and Boltzmann transport, 5 runs (12 atoms, 24 bands): from 7 s (63 irreducible k-points) to 42 s (1,705 irreducible k-points) on 4 vCPUs (AMD EPYC), summing to 88 s.", "Together these used 2.1 vCPU-hours."]}}